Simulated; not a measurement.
{"material": "amorphous SiO₂/largely crystalline HfO₂ with an oxide layer of 75% Mg and 25% Y", "family": "dipole layers between amorphous silica and largely crystalline hafnia", "design": {"dopant": "Mg", "codopant": "Y", "share": 25}, "added_cations_1e14_per_cm2": {"Mg": 5.44, "Y": 1.81}, "method": "Learned potentials made this structure. NEP89 quenched the two films, and PET-MAD relaxed them, and then, with every mass set to 25 u, melted the middle of the stack at 5000 K, held it at 3200 K for 4.5 ps, cooled it to 1400 K in 9 ps and then to 100 K, and relaxed it. r²SCAN at 500 eV (PAW, Γ point, dipole correction) then relaxed it for up to 12 steps, towards 0.12 eV/Å. Atoms tagged 0 stayed where the potentials put them, and those tagged 2 moved as one body. The undoped stacks' and crystalline oxides' values were calculated beforehand in the DFT code, with the same PAW files. A threshold shift is the vacuum step of a blank, which is the same stack with a layer of HfO₂, less this stack's.", "check_against_measurements": "This method missed its check: for six elements, differences between mean shifts were 0.32 V off, where 0.25 was allowed and predicting no change gives 0.44. That supports a large change's direction, and not its size. The other quantities are unchecked. Measured with Y alone, in other stacks: −0.14 V for 0.1 nm of its oxide, and −0.22 V for 0.7 nm (Zheng et al., IEEE Transactions on Electron Devices, 2022).", "limits": "There is no silicon channel, gate metal or fixed charge, and the layer was put at the interface by hand. The potentials have no explicit long-range electrostatics. PET-MAD's energies favour large dipoles more than r²SCAN's do, so it probably exaggerates differences between layers. The slab's free faces can set its gap. The melt's height is fixed by an assumed volume for each oxide, which the added thickness mostly repeats.", "note": "This is one small glass. Its step scatters from glass to glass by 0.6 to 1.2 V, depending on the layer, so only the mean of many is a prediction. A state's shares are as the DFT code divides it among the atoms, and another division would give other shares.", "zero_of_the_shifts": "The blank only adds HfO₂ to HfO₂, which should shift nothing, yet its vacuum step lies 0.26 ± 0.05 V from that of the stack with no layer, for an unknown cause. So the zero of these shifts is unsure by about that much, and those from the blank were mostly more negative than the measured ones.", "threshold_shift_of_all_cells_V": {"mean": -0.3, "standard_error": 0.068, "cells": 128, "mean_from_the_stack_with_no_layer": -0.035}, "r2SCAN": {"vacuum_step_hafnia_less_silica_eV": -0.108, "slab_gap_eV": 4.181, "highest_filled_state_shares": {"Si": 0.0, "O": 0.96, "Hf": 0.04, "Mg": 0.0, "Y": 0.0}, "lowest_empty_state_shares": {"Si": 0.16, "O": 0.64, "Hf": 0.01, "Mg": 0.18, "Y": 0.0}, "threshold_shift_V": -1.733, "largest_force_left_eV_per_angstrom": 0.075, "dopants": {"Mg": {"effective_coordination_number": 3.86, "oxygen_bond_angstrom": 1.985, "share_of_its_oxygens_on_Si": 0.68, "share_of_its_oxygens_on_Hf": 0.37}, "Y": {"effective_coordination_number": 5.77, "oxygen_bond_angstrom": 2.304, "share_of_its_oxygens_on_Si": 0.62, "share_of_its_oxygens_on_Hf": 0.69}}, "Si_O_Si_bridges": 39, "oxygens_on_one_Si": 18, "O_O_bonds": 0}, "structure_from_the_learned_potentials": {"cell_angstrom": [10.5, 10.5, 29.0], "elements": "Si O O O O Si Si O O O Si O Si O O Si Si O Si Si O O O O O O O Si O O Si O O O O O O O Si O Si Si O O Si O Si O O O O Si O O O O Si O O O Si O O Si O O Si O O Si Si Si O O O O Hf O O Hf Hf O O O O O Hf O O O O O Hf O O O Hf O O O O O O Hf O O Hf Hf Hf O O O O O Hf O O Hf Hf Hf O O Hf O O Hf O O O O Hf Hf O O Hf O Hf O Hf Hf O Hf Hf O O Mg Mg O Mg O O O Y O Mg O Y Mg O Mg O", "tags": "11111010010010001101010101001101001111001001101010010010000111100101101111211121121112111212112221221111212212122111111222222121212211222212222211111111111111111", "positions_angstrom": [[6.65, 3.2, 12.198], [8.415, 6.793, 12.969], [2.386, 9.835, 13.662], [7.105, 1.022, 15.738], [7.219, 2.259, 11.01], [1.683, 9.349, 6.18], [9.054, 7.098, 9.824], [3.358, 4.165, 8.775], [4.925, 0.256, 5.937], [8.272, 8.307, 10.34], [9.61, 0.079, 6.364], [5.833, 0.377, 8.404], [3.701, 2.599, 11.895], [0.012, 7.313, 9.056], [5.95, 8.423, 5.608], [5.747, 9.278, 8.674], [8.61, 2.082, 10.237], [1.473, 4.971, 10.27], [7.364, 8.308, 6.452], [3.235, 0.709, 14.252], [2.105, 6.207, 8.023], [7.542, 4.541, 12.192], [8.967, 1.576, 6.186], [10.323, 9.502, 12.243], [4.511, 8.769, 7.728], [5.38, 8.725, 10.131], [7.072, 8.589, 8.035], [4.584, 9.181, 6.134], [9.793, 3.133, 10.46], [3.429, 8.198, 11.8], [1.116, 0.447, 8.485], [9.137, 0.614, 10.749], [8.209, 4.13, 6.876], [3.106, 8.949, 5.456], [10.143, 4.571, 13.007], [0.515, 1.548, 12.406], [6.87, 2.386, 13.571], [3.936, 1.276, 12.861], [8.014, 2.541, 7.108], [8.266, 6.064, 8.776], [8.936, 5.373, 12.386], [0.682, 6.831, 7.651], [0.907, 7.991, 6.573], [4.968, 2.667, 15.46], [6.894, 7.37, 13.122], [1.533, 2.036, 8.47], [6.545, 2.409, 15.174], [8.243, 2.182, 8.68], [2.991, 7.759, 16.381], [2.145, 10.183, 7.491], [6.48, 2.259, 6.7], [3.148, 8.398, 13.367], [10.131, 0.107, 7.921], [10.202, 5.732, 6.995], [4.222, 0.066, 15.344], [7.892, 6.78, 6.283], [8.597, 5.654, 7.226], [3.987, 2.076, 7.51], [8.492, 9.428, 6.044], [9.442, 5.92, 10.894], [1.69, 7.123, 15.571], [3.874, 6.415, 10.017], [5.098, 3.457, 11.887], [5.31, 1.259, 7.141], [0.48, 10.253, 5.486], [3.385, 2.145, 10.305], [3.064, 2.584, 8.708], [1.111, 0.068, 10.074], [5.799, 6.921, 11.962], [2.675, 5.5, 9.343], [4.641, 7.508, 10.961], [0.184, 0.337, 11.407], [0.429, 8.102, 15.679], [5.417, 5.885, 17.5], [1.949, 9.372, 21.73], [10.228, 0.006, 15.286], [4.8, 3.994, 16.93], [6.555, 6.949, 14.642], [8.947, 9.372, 21.728], [3.743, 9.364, 17.662], [9.101, 6.584, 19.243], [3.699, 9.046, 23.542], [5.318, 0.202, 17.988], [2.835, 3.896, 17.34], [8.948, 0.238, 18.049], [1.944, 1.399, 21.528], [8.989, 4.03, 16.696], [5.542, 8.566, 16.855], [10.421, 8.024, 18.73], [5.448, 4.12, 21.728], [8.656, 3.085, 18.346], [8.949, 4.124, 21.732], [5.526, 6.635, 19.381], [4.051, 5.185, 15.289], [3.697, 1.353, 23.483], [0.197, 6.605, 23.493], [3.699, 10.485, 22.012], [7.172, 0.582, 19.822], [7.198, 6.604, 23.488], [1.949, 4.124, 21.727], [7.124, 8.02, 19.18], [3.308, 2.528, 19.571], [4.512, 8.251, 14.165], [5.211, 1.558, 19.467], [0.2, 3.794, 23.542], [8.164, 8.939, 16.546], [5.448, 7.9, 23.118], [0.197, 10.487, 22.013], [4.9, 6.892, 15.727], [7.196, 3.794, 23.544], [0.169, 0.187, 19.988], [0.197, 9.048, 23.542], [8.946, 1.4, 21.532], [5.704, 3.088, 18.422], [2.127, 4.109, 19.184], [2.151, 1.735, 14.83], [3.672, 0.052, 19.877], [9.172, 1.594, 19.443], [7.118, 9.679, 18.095], [8.947, 7.9, 23.119], [8.949, 6.651, 21.534], [3.699, 6.604, 23.49], [5.447, 2.648, 23.118], [5.445, 1.399, 21.532], [0.197, 1.354, 23.485], [1.893, 0.974, 19.382], [7.196, 9.045, 23.543], [10.428, 3.237, 15.613], [5.446, 6.647, 21.535], [1.28, 5.665, 15.94], [8.948, 2.649, 23.118], [1.947, 7.901, 23.122], [0.421, 5.492, 19.791], [3.639, 5.353, 19.865], [0.198, 5.239, 22.019], [5.449, 9.37, 21.726], [3.699, 5.238, 22.017], [7.198, 1.353, 23.489], [10.067, 9.433, 16.939], [7.198, 5.236, 22.016], [1.946, 6.651, 21.537], [1.948, 2.649, 23.114], [7.199, 10.487, 22.015], [3.698, 3.795, 23.542], [0.678, 2.606, 19.15], [8.407, 9.485, 11.753], [1.757, 7.384, 19.657], [9.002, 5.82, 17.486], [0.462, 9.202, 14.037], [7.207, 3.76, 15.84], [7.183, 5.564, 19.916], [3.744, 7.938, 19.05], [6.273, 9.69, 15.013], [2.041, 7.331, 13.931], [10.237, 4.717, 9.57], [2.576, 3.523, 12.603], [2.124, 3.98, 14.956], [0.201, 1.66, 14.508], [7.092, 9.002, 13.066], [0.795, 3.51, 11.818], [1.89, 10.236, 17.754]]}, "structure_after_r2SCAN": {"cell_angstrom": [10.5, 10.5, 29.0], "elements": "Si O O O O Si Si O O O Si O Si O O Si Si O Si Si O O O O O O O Si O O Si O O O O O O O Si O Si Si O O Si O Si O O O O Si O O O O Si O O O Si O O Si O O Si O O Si Si Si O O O O Hf O O Hf Hf O O O O O Hf O O O O O Hf O O O Hf O O O O O O Hf O O Hf Hf Hf O O O O O Hf O O Hf Hf Hf O O Hf O O Hf O O O O Hf Hf O O Hf O Hf O Hf Hf O Hf Hf O O Mg Mg O Mg O O O Y O Mg O Y Mg O Mg O", "tags": "11111010010010001101010101001101001111001001101010010010000111100101101111211121121112111212112221221111212212122111111222222121212211222212222211111111111111111", "positions_angstrom": [[6.68, 3.119, 12.257], [8.357, 6.741, 13.008], [2.269, 9.993, 13.527], [6.803, 1.109, 15.915], [7.28, 2.172, 11.085], [1.683, 9.349, 6.18], [9.047, 7.101, 9.833], [3.358, 4.165, 8.775], [4.925, 0.256, 5.937], [8.247, 8.311, 10.314], [9.61, 0.079, 6.364], [5.833, 0.377, 8.404], [3.731, 2.656, 11.863], [0.012, 7.313, 9.056], [5.95, 8.423, 5.608], [5.747, 9.278, 8.674], [8.631, 2.098, 10.228], [1.447, 4.976, 10.236], [7.364, 8.308, 6.452], [3.08, 0.854, 14.192], [2.105, 6.207, 8.023], [7.635, 4.414, 12.314], [8.967, 1.576, 6.186], [10.293, 9.522, 12.157], [4.511, 8.769, 7.728], [5.371, 8.739, 10.13], [7.072, 8.589, 8.035], [4.584, 9.181, 6.134], [9.772, 3.188, 10.446], [3.349, 8.252, 11.703], [1.116, 0.447, 8.485], [9.198, 0.624, 10.631], [8.209, 4.13, 6.876], [3.106, 8.949, 5.456], [10.259, 4.639, 12.987], [0.508, 1.596, 12.311], [6.751, 2.248, 13.625], [3.917, 1.35, 12.856], [8.014, 2.541, 7.108], [8.266, 6.064, 8.776], [8.964, 5.358, 12.418], [0.682, 6.831, 7.651], [0.907, 7.991, 6.573], [4.822, 2.87, 15.417], [6.868, 7.412, 13.084], [1.533, 2.036, 8.47], [6.385, 2.502, 15.224], [8.243, 2.182, 8.68], [2.833, 7.962, 16.236], [2.145, 10.183, 7.491], [6.48, 2.259, 6.7], [3.022, 8.544, 13.251], [10.131, 0.107, 7.921], [10.202, 5.732, 6.995], [3.978, 0.198, 15.351], [7.892, 6.78, 6.283], [8.597, 5.654, 7.226], [3.987, 2.076, 7.51], [8.492, 9.428, 6.044], [9.408, 5.925, 10.91], [1.526, 7.322, 15.466], [3.87, 6.411, 10.015], [5.164, 3.448, 11.846], [5.31, 1.259, 7.141], [0.48, 10.253, 5.486], [3.41, 2.151, 10.291], [3.064, 2.584, 8.708], [1.169, 0.042, 10.055], [5.757, 6.937, 11.947], [2.675, 5.5, 9.343], [4.603, 7.535, 10.949], [0.207, 0.352, 11.349], [0.294, 8.326, 15.599], [5.22, 6.146, 17.4], [1.723, 9.768, 21.583], [10.022, 0.2, 15.116], [4.576, 4.259, 16.837], [6.436, 7.127, 14.606], [8.722, 9.768, 21.582], [3.539, 9.713, 17.392], [8.875, 6.904, 19.086], [3.473, 9.442, 23.396], [5.047, 0.501, 17.892], [2.629, 4.159, 17.201], [8.777, 0.531, 17.887], [1.719, 1.796, 21.382], [8.877, 4.309, 16.57], [5.378, 8.85, 16.673], [10.216, 8.342, 18.549], [5.222, 4.517, 21.582], [8.471, 3.396, 18.201], [8.723, 4.52, 21.585], [5.33, 7.06, 19.228], [3.886, 5.419, 15.158], [3.472, 1.749, 23.336], [-0.029, 7.001, 23.347], [3.474, 10.881, 21.865], [6.965, 0.941, 19.646], [6.973, 7.0, 23.341], [1.724, 4.52, 21.58], [6.884, 8.417, 18.984], [3.104, 2.881, 19.429], [4.405, 8.464, 14.032], [4.984, 1.878, 19.34], [-0.025, 4.19, 23.395], [7.977, 9.181, 16.382], [5.222, 8.296, 22.972], [-0.029, 10.883, 21.866], [4.742, 7.116, 15.645], [6.971, 4.19, 23.397], [-0.037, 0.533, 19.838], [-0.028, 9.444, 23.395], [8.72, 1.796, 21.385], [5.538, 3.38, 18.289], [1.898, 4.434, 19.051], [2.012, 1.924, 14.701], [3.432, 0.426, 19.779], [8.956, 1.893, 19.293], [6.901, 10.091, 17.866], [8.722, 8.296, 22.973], [8.724, 7.048, 21.388], [3.474, 7.0, 23.344], [5.222, 3.045, 22.971], [5.22, 1.795, 21.386], [-0.028, 1.75, 23.338], [1.682, 1.312, 19.22], [6.97, 9.441, 23.396], [10.321, 3.413, 15.563], [5.22, 7.043, 21.388], [1.074, 5.874, 15.837], [8.722, 3.045, 22.971], [1.721, 8.297, 22.976], [0.187, 5.841, 19.647], [3.354, 5.745, 19.707], [-0.027, 5.635, 21.873], [5.223, 9.767, 21.58], [3.473, 5.634, 21.871], [6.973, 1.749, 23.343], [9.85, 9.66, 16.824], [6.973, 5.632, 21.87], [1.721, 7.048, 21.391], [1.722, 3.045, 22.968], [6.974, 10.883, 21.869], [3.472, 4.191, 23.396], [0.463, 2.945, 18.985], [8.387, 9.56, 11.659], [1.602, 7.664, 19.474], [8.798, 6.112, 17.341], [0.349, 9.387, 13.971], [7.154, 3.861, 15.691], [6.98, 5.957, 19.767], [3.58, 8.303, 18.844], [6.177, 9.827, 14.831], [1.902, 7.496, 13.826], [10.207, 4.754, 9.542], [2.616, 3.62, 12.503], [1.931, 4.193, 14.845], [0.062, 1.851, 14.435], [7.097, 9.034, 12.961], [0.844, 3.546, 11.729], [1.695, 10.568, 17.586]]}, "run_times": ["melt and quench of 2 cells with the learned potential PET-MAD, 64 runs (161 atoms): 2,203 to 5,291 s each on 4 vCPUs (AMD EPYC, Intel Xeon).", "r²SCAN relaxation, 128 runs (161 atoms): 107 to 1,640 s each on 16 vCPUs (AMD EPYC, Intel Xeon).", "HSE06 single point, 4 runs (161 atoms): 355 to 599 s each on 16 vCPUs (AMD EPYC)."]}